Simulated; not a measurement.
{"formula": "K3CuH4", "space_group": "Pmmn", "property": "relaxed structure and formation energy", "method": {"name": "r²SCAN", "program": "dft", "known_error": "On compounds other than oxides and halides in our tests, it missed measured formation enthalpies by 0.06 eV per atom and volumes by 1.6% on average. Its competing phases and elements may have used any of our builds. Put on one zero, their energies agreed within 0.13 meV per atom in nine of ten, but about one magnetic run in fifty ended in another state."}, "notes": ["A learned potential took the relaxation's first steps, and DFT finished it. No distortion of lower symmetry was looked for, except any that an order of spins or orbitals brings, so the crystal may be unstable against one.", "The hull is built from a list of measured and predicted phases of these elements, in the same method. Most of those were relaxed by a learned potential and then loosely by DFT, which in a few left the potential's cell as it was.", "In our tests the cohesive energies of 22 transition metals missed by 0.4 eV per atom on average, and a compound carries its elements' errors in proportion.", "The formation energy leaves out zero-point energy, which matters with so much hydrogen.", "A label such as K1 counts that element's sites, in the structure's order.", "The formation energy is relative to bcc K, fcc Cu and H₂ molecules.", "Our list of phases has no other structure of this formula, so none was compared.", "The gap in r²SCAN is typically 20 to 30% too narrow, by our tests."], "caution": "Some of these results are doubtful; see the notes after them.", "structure": {"origin_choice": 2, "cell": {"a": 5.624, "b": 8.449, "c": 5.806}, "sites": [["K", "2a", 0.25, 0.25, 0.1358], ["K", "4e", 0.25, 0.0024, 0.6869], ["Cu", "2b", 0.25, 0.75, 0.2831], ["H", "4e", 0.25, 0.5812, 0.146], ["H", "4f", 0.521, 0.25, 0.5338]], "relaxed_in": "r²SCAN", "before_relaxation": {"source": "a calculated one from the Alexandria database", "space_group": "Pmmn", "origin_choice": 2, "cell": {"a": 5.69, "b": 8.466, "c": 5.928}, "sites": [["K", "2a", 0.25, 0.25, 0.1477], ["K", "4e", 0.25, 0.0036, 0.6898], ["Cu", "2b", 0.25, 0.75, 0.284], ["H", "4e", 0.25, 0.5807, 0.1448], ["H", "4f", 0.5228, 0.25, 0.5324]]}}, "values": {"formation_energy_eV_per_atom": -0.229, "energy_above_hull_meV_per_atom": 16, "cohesive_energy_eV_per_atom": 2.2, "band_gap_eV": 2.65, "gap_is_direct": false, "least_direct_gap_eV": 2.67, "density_g_per_cm3": 2.23, "volume_Å3_per_atom": 17.24, "magnetic_order": "none", "dimensions_of_bonding": 3, "is_polar": false, "nearest_neighbours_Å": {"Cu–H": 1.63, "K–H": 2.74}, "neighbours": {"K1": "4 H (2 at 2.77 and 2 at 2.80 Å) [KH₄, with angles of 67, 89 and 178°]", "K2": "8 H at 2.74 to 3.22 Å and 1 Cu at 3.17 Å", "Cu": "4 H (2 at 1.63 and 2 at 1.67 Å) [CuH₄ tetrahedron, angles 101 to 122°]", "H1": "1 Cu at 1.63 Å and 5 K at 2.76 to 3.22 Å", "H2": "1 Cu at 1.67 Å and 5 K (2 at 2.74, 1 at 2.77 and 2 at 2.80 Å)"}, "shortest_distances_of_other_pairs_Å": {"K–K": 3.34}, "lowest_mixture_of_other_formulas": [{"formula": "KH", "space_group": "Fm-3m", "share_of_atoms": 0.5, "formation_energy_eV_per_atom": -0.292, "structure_is_from": "the Materials Project"}, {"formula": "KCuH2", "space_group": "C2/m", "share_of_atoms": 0.5, "formation_energy_eV_per_atom": -0.199, "structure_is_by_analogy": true}], "energy_above_that_mixture_meV_per_atom": 16}, "notes_on_the_results": {"notes": ["In a separate calculation of its elastic constants at 0 K, a strain lowered the structure's energy, so it came out mechanically unstable. These values are for it undistorted.", "The relaxed crystal is itself among the listed phases, one from Alexandria.", "No moments survive from a start with parallel spins.", "The band gap is indirect, from Γ to a point near k = (0, 0, 0.22). At their nearest, the two edges' k-points lie 0.24 Å⁻¹ apart. The least direct gap lies at a point near k = (0, 0, 0.2). Here k is in the reciprocal axes of the conventional cell."]}, "run_times": {"relaxation_and_ground_state": ["The learned potential PET-MAD, first guess at the structure, which DFT may not use (16 atoms): 8 s on 4 vCPUs (AMD EPYC).", "r²SCAN single point, 2 runs (16 atoms): 14 s (36 k-points, spin-polarised) and 26 s (150 k-points) on 4 vCPUs (Intel Xeon).", "r²SCAN relaxation (16 atoms, 36 k-points, 4 steps): 17 s on 4 vCPUs (Intel Xeon).", "r²SCAN single point with band energies (16 atoms, 36 k-points, bands at 72 k-points): 6 s on 16 vCPUs (Intel Xeon).", "r²SCAN single point with band energies (16 atoms, 36 k-points, bands at 19 k-points): 13 s on 4 vCPUs (Intel Xeon).", "Together these used 6.8 vCPU-minutes."]}}